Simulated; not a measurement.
{"formula": "Cu3Mg2SbO6", "space_group": "R-3c", "property": "electric field gradients and quadrupole couplings", "method": {"name": "r²SCAN", "program": "dft", "known_error": "In our tests on 74 crystals, 83 quadrupole couplings of various elements lay typically 10% from the measured ones, and within 25% four times in five, though small ones can be far off."}, "notes": ["The gradients are for atoms at rest. Vzz is the tensor's principal value of largest size. A coupling is the size of eQVzz/h, for the isotope's tabulated quadrupole moment Q (Stone, IAEA, INDC(NDS)-0833, 2021).", "Spin–orbit coupling is left out, which can move the gradients at and beside Sb. In our tests it moved some heavy elements' by next to nothing, and Bi's in Bi₂Se₃ by over half.", "The remaining notes are on the crystal's structure and ground state.", "r²SCAN puts Cu's and Ag's filled d levels too high, so such a compound's gap is typically 0.8 to 1.5 eV too narrow, and can close."], "values": {"sites": {"Cu": {"Vzz_1e21_V_per_m2": -8.24, "asymmetry": 0.09, "Vzz_axis": "along c (towards a neighbouring O)", "isotope": "63Cu", "quadrupole_coupling_size_MHz": 43.8, "highest_NQR_line_MHz": 21.9}, "Mg": {"Vzz_1e21_V_per_m2": 0.98, "asymmetry": 0.0, "isotope": "25Mg", "quadrupole_coupling_size_MHz": 4.7, "highest_NQR_line_MHz": 1.41}, "Sb": {"Vzz_1e21_V_per_m2": 4.83, "asymmetry": 0.0, "isotope": "121Sb", "quadrupole_coupling_size_MHz": 63.4, "highest_NQR_line_MHz": 19.0}, "O": {"Vzz_1e21_V_per_m2": 7.27, "asymmetry": 0.7, "isotope": "17O", "quadrupole_coupling_size_MHz": 4.5, "highest_NQR_line_MHz": 1.25}}}, "structure": {"cell": {"a": 5.351, "c": 34.383}, "sites": [["Cu", "18e", 0.3482, 0, 0.25], ["Mg", "12c", 0, 0, 0.1671], ["Sb", "6b", 0, 0, 0], ["O", "36f", 0.0012, 0.3203, 0.5299]], "relaxed_in": "r²SCAN", "starting_structure": "a calculated one from the Open Quantum Materials Database"}, "ground_state": {"method": "r²SCAN", "program": "dft", "energy_above_hull_meV_per_atom": 0, "magnetic_order": "none"}, "notes_on_the_results": {"notes": ["Among the atoms of Cu, Vzz lies along 3 different directions.", "By Löwdin's projections, Cu's d orbitals hold 9.66 electrons, and dxy + dx²−y² − (dxz + dyz)/2 − dz² is +0.30, with z along the axis of Vzz. These counts move charge from anions to cations, so they compare only between sites with like neighbours, and to about 0.03 electron. A positive imbalance makes Vzz more positive, but uneven p orbitals, which aren't counted, often outweigh it."]}, "run_times": {"this_property": ["r²SCAN single point with electric field gradients (24 atoms, 196 k-points): 7 s on 16 vCPUs (AMD EPYC).", "r²SCAN single point (24 atoms, 196 k-points): 8 s on 16 vCPUs (AMD EPYC).", "Together these used 4.0 vCPU-minutes."]}}